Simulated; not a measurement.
{"formula": "AgCuBr3", "space_group": "C2/c", "property": "orbital make-up of the electronic states", "method": {"name": "r²SCAN+U+rVV10 (U = 3 eV on Cu), with Löwdin's projections of the states", "program": "our DFT code", "known_error": "In our tests on eleven compounds of Cr to Ni, VASP's U, which acts on other orbitals than our DFT code's, gave the d states 1 to 9 points more of the valence edge, in one made the lowest empty state another band's, and moved the d states' centre up by up to 0.4 eV and the anion's p down by up to 0.6 in the five where those were compared, while another choice of orbitals often changes a share by 10 to 60% of itself."}, "notes": ["Our DFT code projects the states on free atoms' orbitals, made orthogonal by Löwdin's method, and our own script averages over energy, so counts and shares are approximate.", "A shell's centre is the mean energy of the middle 80% of its filled states, over all its element's atoms, and its marks are the means around their 10% and 90% points. Its count includes its share of the bonds, so a formally empty shell has one too.", "Energies are from the Fermi level, and states are counted down to −12 eV, or −17 for Br 4p. A shell may have gaps between its marks, so its centre is a mean and needn't be a level. Weight in a distant band can pull a mark far out, and the centre too.", "The U lowers the filled states of the shell that it acts on and raises the empty ones, so these figures depend on its size.", "Densities of states are of both spins, and are converged to about 5%, except beside narrow peaks and in dips. Those at the Fermi level are averaged over about 0.1 eV, so beside a steep edge they take in its tail.", "The rest of the states lies in shells that aren't named, such as most elements' outer s, or in no orbital, as between the atoms. Most metals' empty p shells aren't projected on, so their neighbours' counts and shares take in part of that weight.", "These states are calculated without spin–orbit coupling, which would split Br 4p."], "caution": "The crystal's structure or ground state is in some doubt; see the notes after the results.", "structure": {"cell": {"a": 12.742, "b": 12.008, "c": 6.776, "beta": 103.27}, "sites": [["Ag", "4e", 0, 0.0868, 0.25], ["Ag", "4e", 0, 0.7375, 0.25], ["Cu", "8f", 0.1768, 0.414, 0.2943], ["Br", "8f", 0.1252, 0.0869, 0.6284], ["Br", "8f", 0.1264, 0.2478, 0.1103], ["Br", "8f", 0.1322, 0.4146, 0.6191]], "relaxed_in": "r²SCAN+U+rVV10 (U = 3 eV on Cu)", "starting_structure": "a calculated one from the Alexandria database"}, "values": {"filled_shells": {"Ag 4d": {"electrons_per_atom": 9.7, "centre_eV": -3.07, "lower_mark_eV": -4.4, "upper_mark_eV": -1.3}, "Cu 3d": {"electrons_per_atom": 9.7, "centre_eV": -2.24, "lower_mark_eV": -3.8, "upper_mark_eV": -0.7}, "Br 4p": {"electrons_per_atom": 5.4, "centre_eV": -2.67, "lower_mark_eV": -4.6, "upper_mark_eV": -0.5}}, "states_at_the_fermi_level_per_eV_per_atom": 0.97, "mean_states_per_eV_per_atom_in_ranges_from_the_fermi_level": {"−1.5 to 0 eV": 1.14, "−0.3 to 0 eV": 1.06, "0 to 0.3 eV": 0.66, "0 to 1.5 eV": 0.13}, "shares_at_the_fermi_level_percent": {"Br 4p": 62, "Cu 3d": 18, "Ag 4d": 18, "the rest": 1}, "states_at_the_fermi_level_per_eV_per_atom_of_its_element": {"Ag 4d": 0.87, "Cu 3d": 0.89, "Br 4p": 1.01}}, "ground_state": {"method": "r²SCAN+U+rVV10", "program": "our DFT code", "energy_above_hull_meV_per_atom": 50, "magnetic_order": "none"}, "notes_on_the_results": {"notes": ["Within 1.5 eV of the Fermi level the density of states, per eV and atom and averaged over about 0.1 eV, is highest (1.32) at −1.30 eV. Within 1.5 eV of the Fermi level it is lowest (0.000) at the upper end of that range.", "The remaining notes are on the crystal's structure and ground state.", "The crystal comes out as a metal with its U, which suits insulators: a U favours moments, and an order of charges or orbitals that would open a gap can be missed."]}, "run_times": {"this_property": ["Our DFT code, r²SCAN+U+rVV10 single point with density of states (20 atoms, 96 k-points, 640-point k-mesh for the density of states): 2.6 min on 16 vCPUs (Intel Xeon)."]}}